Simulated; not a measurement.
{"formula": "Sc6IrGa5", "space_group": "Cmmm", "property": "orbital make-up of the electronic states", "method": {"name": "r²SCAN, with Löwdin's projections of the states", "program": "our DFT code", "known_error": "In our tests on 61 crystals, our DFT code and VASP agreed within 0.05 eV on a centre and 1 point on a share nine times in ten, but another choice of orbitals often changes a share by 10 to 60% of itself, and typically moves a centre by 0.1 eV, or by 0.3 for an early metal's d and 0.7 for a metal's p."}, "notes": ["Our DFT code projects the states on free atoms' orbitals, made orthogonal by Löwdin's method, and our own script averages over energy, so counts and shares are approximate.", "A shell's centre is the mean energy of the middle 80% of its filled states, over all its element's atoms, and its marks are the means around their 10% and 90% points. Its count includes its share of the bonds, so a formally empty shell has one too.", "Energies are from the Fermi level, and states are counted down to −12 eV, or −17 for Sc 3d, Ga 4s and Ga 4p. A shell may have gaps between its marks, so its centre is a mean and needn't be a level. Weight in a distant band can pull a mark far out, and the centre too.", "Densities of states are of both spins, and are converged to about 5%, except beside narrow peaks and in dips. Those at the Fermi level are averaged over about 0.1 eV, so beside a steep edge they take in its tail.", "The rest of the states lies in shells that aren't named, such as most elements' outer s, or in no orbital, as between the atoms. Most metals' empty p shells aren't projected on, so their neighbours' counts and shares take in part of that weight.", "The d shell of Sc is wide enough to take in part of the neighbours' states, so its weight in the filled states and at the Fermi level can be too high.", "These states are calculated without spin–orbit coupling, which would split Ir 5d."], "structure": {"cell": {"a": 4.704, "b": 14.105, "c": 6.598}, "sites": [["Sc", "4k", 0, 0, 0.2481], ["Sc", "8n", 0, 0.3368, 0.2455], ["Ir", "2b", 0.5, 0, 0], ["Ga", "2c", 0.5, 0, 0.5], ["Ga", "4i", 0, 0.1658, 0], ["Ga", "4j", 0, 0.1706, 0.5]], "relaxed_in": "r²SCAN", "starting_structure": "a calculated one from the Alexandria database"}, "values": {"filled_shells": {"Sc 3d": {"electrons_per_atom": 1.9, "centre_eV": -2.33, "lower_mark_eV": -5.9, "upper_mark_eV": -0.4}, "Ir 5d": {"electrons_per_atom": 8.0, "centre_eV": -3.2, "lower_mark_eV": -3.9, "upper_mark_eV": -2.0}, "Ga 4s": {"electrons_per_atom": 1.2, "centre_eV": -6.95, "lower_mark_eV": -8.7, "upper_mark_eV": -3.5}, "Ga 4p": {"electrons_per_atom": 2.4, "centre_eV": -2.86, "lower_mark_eV": -6.3, "upper_mark_eV": -1.0}}, "states_at_the_fermi_level_per_eV_per_atom": 0.29, "mean_states_per_eV_per_atom_in_ranges_from_the_fermi_level": {"−1.5 to 0 eV": 0.41, "−0.3 to 0 eV": 0.35, "0 to 0.3 eV": 0.34, "0 to 1.5 eV": 1.14}, "shares_at_the_fermi_level_percent": {"Sc 3d": 64, "Ga 4p": 17, "Ir 5d": 9, "Ga 4s": 4, "the rest": 6}, "states_at_the_fermi_level_per_eV_per_atom_of_its_element": {"Sc 3d": 0.37, "Ir 5d": 0.3, "Ga 4s": 0.031, "Ga 4p": 0.12}}, "ground_state": {"method": "r²SCAN", "program": "our DFT code", "energy_above_hull_meV_per_atom": 35, "magnetic_order": "none"}, "notes_on_the_results": {"notes": ["Within 1.5 eV of the Fermi level the density of states, per eV and atom and averaged over about 0.1 eV, is highest (1.57) at +0.60 eV. Within 1.5 eV of the Fermi level it is lowest (0.28) at +0.05 eV."]}, "run_times": {"this_property": ["Our DFT code, r²SCAN single point with density of states (12 atoms, 384 k-points, 2,250-point k-mesh for the density of states): 49 s on 16 vCPUs (AMD EPYC)."]}}